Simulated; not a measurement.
{"formula": "MgVB4", "space_group": "P6/mmm", "property": "Bader charges", "method": {"name": "r²SCAN, with Bader's analysis of the density", "program": "our DFT code", "known_error": "In our tests on over 100 crystals, our DFT code's and VASP's mean charges of an element differed by 0.01 e in the median, and by about 0.3 e at most, in perchlorates, where our DFT code's match a calculation with all the electrons."}, "notes": ["A Bader charge is not an oxidation state: in a salt it's usually smaller, and in an alloy it also counts how the atoms share the space.", "Our own script averages the atoms' charges, and gives any maximum of the density on a bond between two like atoms of a non-metal or metalloid to those atoms.", "Electrons between the atoms, as in an electride, count as an atom's unless the density has a maximum there.", "The remaining notes are on the crystal's structure and ground state.", "A non-collinear magnetic order, of which none was calculated, may be lower.", "r²SCAN can give a metal moments that are too large, or that the real one lacks, and can choose the wrong order."], "values": {"mean_charges_e": {"Mg": 1.67, "V": 1.37, "B": -0.76}, "mean_basin_volumes_Å3": {"Mg": 4.9, "V": 8.3, "B": 9.8}}, "structure": {"cell": {"a": 2.994, "c": 6.737}, "sites": [["Mg", "1a", 0, 0, 0], ["V", "1b", 0, 0, 0.5], ["B", "4h", "1/3", "2/3", 0.2694]], "relaxed_in": "r²SCAN", "starting_structure": "a calculated one, made by putting other elements into a structure from the Materials Project or the Crystallography Open Database and relaxing it with the learned potential PET-OMat"}, "ground_state": {"method": "r²SCAN", "program": "our DFT code", "energy_above_hull_meV_per_atom": 14, "magnetic_order": "antiferromagnetic"}, "run_times": {"this_property": ["Our DFT code, r²SCAN single point with Bader charges (12 atoms, 960 k-points, spin-polarised): 23 s on 16 vCPUs (AMD EPYC)."]}}